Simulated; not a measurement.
{"material": "amorphous Si₀.₈Ga₀.₂O₁.₉ on monolayer WS₂", "family": "amorphous insulators on monolayer channels", "design": {"channel": "WS2", "host": "Si", "guest": "Ga", "share": 0.2, "nitrogen": 0}, "what": "one periodic stack of amorphous Si₀.₈Ga₀.₂O₁.₉ and monolayer WS₂, with two interfaces", "formula": "Ga8W12H8O80S24Si32", "method": "A stack is periodic, with one perfect trigonal prismatic sheet of 12 formula units between the two faces of a film of the insulator. The film was melted and quenched alone by the learned potential PET-MAD, with every mass set to 25 u, and four hydrogens on each face, which extra anions balance (two H₂O in an oxide). Restraints kept it within 21 Å, the anions apart, and each hydrogen on an anion near its face. That potential, with D3's dispersion, laid the sheet on the film and set the stack's height. Then r²SCAN+rVV10 relaxed its atoms for up to about eight steps at Γ, and r²SCAN at one other k-point lined up the sheet and the film's middle by the potentials at their atoms. The insulator's edges are medians over 6 cells of the glass alone, which PET-MAD quenched and r²SCAN relaxed. They are from PBE0 with 1/ε∞ of exact exchange, in one snapshot of PET-MAD's zero-point and 300 K vibrations. The sheet is cut from the 2H crystal, as r²SCAN+rVV10 relaxes that. Its edges are the free sheet's in HSE06, each moved as spin–orbit coupling moves r²SCAN's. The code is our DFT code, but for the crystal, the spin–orbit shifts and the glass's ε∞, which are VASP's.", "check_against_measurements": {"summary": "This method failed its check, against 20 barriers for holes by photoemission on MoS₂ and WS₂ of one or more layers. A change of insulator was 1.31 eV off (root mean square), where 0.5 was allowed and predicting no change gives 1.28. The values were 1.0 eV off, and the worst, one each of TiO₂ and ZnO, 2.5 eV. Three changes of channel on silica were 0.95 eV off, against 0.57. Six conduction edges by internal photoemission were from 0.4 eV too low to 1.4 eV too high. These figures are from before hydrogen was tethered to the anions in the melt. The channel's gap, which the barrier for electrons subtracts, is unchecked, as are the density, the permittivity and the bonds.", "properties": {}}, "caveats": ["The barriers rest on the dipoles of the film's faces, which the potential and the assumed amount of hydrogen set, and the standard errors leave that out. The potential feels no long-range field, and nothing keeps a film unpolarised. So a stack's barriers are for the film's middle, between faces whose own can differ by 2 eV. An insulator that is grown on a sheet may meet it quite differently, and its screening of the sheet's gap isn't included.", "A stack has a gap if r²SCAN gives it over 0.3 eV at its one k-point. The others are averaged in, and the mean is unsound if they are the majority.", "By our own rule, a cell is partly crystallised if its cations' strongest Bragg peak is over half a perfect crystal's. Glassy ones have 0.15 to 0.4 of it, and some lie between.", "The hybrid's gaps of these glasses can miss those of real films by about 2 eV either way. Silica's is 9.9 eV against a measured 8.9 (Afanas'ev and Stesmans, 2000).", "The quick quench leaves defects in some films, such as molecules of water, or silicon with under four anions."], "against_photoemission": "This very pair wasn't compared. In the check's SiO₂ on monolayer WS₂, the barrier for holes is 0.97 eV above one group's measured value. In the check's SiO₂ on multilayer WS₂, the insulator's conduction edge over the channel's valence edge is 0.59 eV above one group's measured value, and the barrier for holes is 0.85 eV above one group's measured value. This design may miss by another amount.", "this_stack": {"electron_barrier_ev": 1.448, "hole_barrier_ev": 4.681, "r2scan_gap_at_one_k_point_ev": 2.503}, "mean_of_all_stacks": {"electron_barrier_ev": 1.771, "hole_barrier_ev": 4.358, "percent_with_a_gap": 93.75}, "partly_crystallised": false, "strongest_bragg_peak_of_the_cations": 0.27, "closest_pair_across_without_hydrogen": {"atoms": "S–O", "angstrom": 3.15}, "hydrogens_on_no_anion": 0, "oxygens_with_two_or_more_hydrogens": 0, "silicons_with_under_four_anions": 0, "quench_ps": 13.8, "structure_from_learned_potential": {"lattice_angstrom": [[10.97, 0.0, 0.0], [-5.485, 9.5, 0.0], [0.0, 0.0, 26.209]], "sites_fractional": [["W", 0.1476, 0.6483, 0.0624], ["S", 0.8142, 0.315, 0.0039], ["S", 0.8151, 0.3162, 0.1229], ["W", 0.3149, 0.9822, 0.0632], ["S", 0.9804, 0.6484, 0.0032], ["S", 0.9822, 0.6498, 0.1221], ["W", 0.1482, 0.1489, 0.0635], ["S", 0.8133, 0.815, 0.0037], ["S", 0.8154, 0.8155, 0.1231], ["W", 0.3149, 0.4817, 0.0637], ["S", 0.9809, 0.1486, 0.0039], ["S", 0.9816, 0.1497, 0.123], ["W", 0.4813, 0.8144, 0.0635], ["S", 0.1484, 0.4814, 0.0033], ["S", 0.1477, 0.4834, 0.1226], ["W", 0.4813, 0.3156, 0.064], ["S", 0.149, 0.9829, 0.0035], ["S", 0.1482, 0.9816, 0.1227], ["W", 0.6478, 0.6483, 0.0638], ["S", 0.3154, 0.3154, 0.004], ["S", 0.3143, 0.3154, 0.1235], ["W", 0.8149, 0.9816, 0.0637], ["S", 0.4814, 0.6477, 0.0045], ["S", 0.4809, 0.6488, 0.1235], ["W", 0.648, 0.1487, 0.0636], ["S", 0.3163, 0.8161, 0.0033], ["S", 0.3126, 0.8135, 0.1217], ["W", 0.8145, 0.4823, 0.0633], ["S", 0.4819, 0.1495, 0.0043], ["S", 0.4812, 0.148, 0.1232], ["W", 0.981, 0.8158, 0.0628], ["S", 0.6477, 0.4817, 0.004], ["S", 0.6489, 0.4822, 0.1234], ["W", 0.9815, 0.3156, 0.0633], ["S", 0.6482, 0.9816, 0.0045], ["S", 0.6475, 0.982, 0.1231], ["O", 0.6888, 0.1462, 0.6225], ["Si", 0.1957, 0.7313, 0.6063], ["O", 0.6006, 0.1079, 0.9032], ["Si", 0.4058, 0.5844, 0.4017], ["Ga", 0.3242, 0.9191, 0.408], ["O", 0.4012, 0.4313, 0.4105], ["Si", 0.6917, 0.013, 0.5985], ["O", 0.4283, 0.9309, 0.222], ["O", 0.891, 0.852, 0.6564], ["O", 0.5372, 0.0273, 0.8063], ["Si", 0.7006, 0.5671, 0.496], ["Si", 0.4068, 0.2097, 0.6987], ["O", 0.7177, 0.616, 0.6995], ["O", 0.0124, 0.553, 0.3265], ["Si", 0.5313, 0.0597, 0.7472], ["O", 0.0242, 0.526, 0.4267], ["O", 0.5857, 0.5918, 0.527], ["Si", 0.8648, 0.9284, 0.7072], ["O", 0.4932, 0.6816, 0.708], ["O", 0.0543, 0.3198, 0.5883], ["O", 0.203, 0.5156, 0.8593], ["O", 0.0334, 0.3219, 0.7882], ["O", 0.148, 0.9693, 0.6801], ["O", 0.9801, 0.7009, 0.708], ["O", 0.4409, 0.4739, 0.2685], ["Si", 0.1643, 0.4591, 0.5561], ["O", 0.2845, 0.5812, 0.435], ["O", 0.3607, 0.0728, 0.3739], ["Si", 0.8389, 0.6797, 0.7418], ["O", 0.3891, 0.8891, 0.4644], ["Si", 0.6627, 0.0939, 0.8486], ["O", 0.5009, 0.7766, 0.9014], ["Si", 0.4613, 0.6183, 0.7658], ["Si", 0.5636, 0.8439, 0.6899], ["O", 0.6926, 0.7193, 0.8578], ["O", 0.4269, 0.3249, 0.5483], ["O", 0.0594, 0.9282, 0.456], ["Si", 0.3968, 0.8113, 0.265], ["O", 0.2159, 0.2271, 0.3325], ["O", 0.5531, 0.7215, 0.4142], ["Si", 0.0115, 0.1541, 0.5823], ["O", 0.918, 0.4011, 0.7053], ["O", 0.8549, 0.0508, 0.6029], ["O", 0.9839, 0.512, 0.2278], ["O", 0.41, 0.1577, 0.6418], ["O", 0.8247, 0.8395, 0.4071], ["O", 0.7023, 0.0585, 0.2693], ["O", 0.4834, 0.9218, 0.7123], ["Si", 0.4948, 0.1809, 0.3403], ["Ga", 0.3349, 0.0604, 0.5858], ["Si", 0.1581, 0.4802, 0.7989], ["O", 0.2984, 0.504, 0.7696], ["O", 0.9944, 0.0879, 0.7091], ["Si", 0.6673, 0.577, 0.8285], ["Si", 0.049, 0.6361, 0.3808], ["Ga", 0.7557, 0.2935, 0.6644], ["O", 0.2218, 0.1901, 0.4578], ["O", 0.6891, 0.424, 0.5206], ["O", 0.4158, 0.108, 0.7408], ["O", 0.7147, 0.9764, 0.853], ["Si", 0.6312, 0.4797, 0.6633], ["Si", 0.1338, 0.113, 0.6791], ["O", 0.0632, 0.7641, 0.6106], ["O", 0.4658, 0.8973, 0.3184], ["O", 0.2071, 0.7624, 0.376], ["Ga", 0.2618, 0.3798, 0.296], ["Si", 0.92, 0.7893, 0.4375], ["O", 0.541, 0.3627, 0.706], ["O", 0.5114, 0.7539, 0.8027], ["O", 0.2078, 0.0229, 0.5378], ["O", 0.4853, 0.731, 0.254], ["O", 0.1048, 0.4123, 0.4994], ["O", 0.8044, 0.5959, 0.7947], ["O", 0.022, 0.1019, 0.5257], ["O", 0.3773, 0.5831, 0.34], ["O", 0.5865, 0.8654, 0.6293], ["O", 0.125, 0.1435, 0.6196], ["O", 0.7774, 0.2497, 0.8305], ["Si", 0.4666, 0.4828, 0.5673], ["O", 0.1579, 0.6007, 0.5687], ["Si", 0.6083, 0.8073, 0.8537], ["O", 0.5349, 0.5088, 0.6237], ["O", 0.2092, 0.6832, 0.6633], ["O", 0.0871, 0.3302, 0.4031], ["Ga", 0.8638, 0.2931, 0.768], ["Si", 0.5272, 0.3891, 0.4147], ["O", 0.5472, 0.5425, 0.7857], ["Si", 0.0934, 0.5465, 0.2751], ["Si", 0.6873, 0.8076, 0.3763], ["O", 0.658, 0.5324, 0.4356], ["O", 0.3302, 0.8793, 0.5832], ["Si", 0.5007, 0.6262, 0.2936], ["Ga", 0.4693, 0.953, 0.5234], ["O", 0.4673, 0.1797, 0.2797], ["Si", 0.021, 0.8206, 0.6599], ["O", 0.7315, 0.4314, 0.6365], ["O", 0.6317, 0.4555, 0.8698], ["O", 0.6255, 0.1506, 0.3519], ["O", 0.2711, 0.2293, 0.7076], ["Ga", 0.1941, 0.2484, 0.3985], ["Si", 0.5312, 0.2853, 0.5168], ["Ga", 0.0727, 0.5842, 0.7096], ["O", 0.948, 0.6984, 0.3958], ["O", 0.6499, 0.7094, 0.3244], ["O", 0.4952, 0.2675, 0.4562], ["Si", 0.1286, 0.0623, 0.4956], ["O", 0.4972, 0.1357, 0.5407], ["O", 0.7232, 0.9322, 0.7127], ["O", 0.2316, 0.7031, 0.2662], ["O", 0.1354, 0.4254, 0.2741], ["O", 0.6363, 0.9772, 0.5406], ["O", 0.6893, 0.1893, 0.7289], ["O", 0.326, 0.4949, 0.5653], ["O", 0.8518, 0.7058, 0.4913], ["Si", 0.6308, 0.0204, 0.3259], ["O", 0.7069, 0.9596, 0.362], ["Si", 0.1191, 0.457, 0.4407], ["O", 0.5491, 0.3414, 0.3596], ["O", 0.1163, 0.5922, 0.7756], ["O", 0.8746, 0.8382, 0.7548], ["H", 0.8004, 0.1281, 0.2663], ["H", 0.4253, 0.0917, 0.2613], ["H", 0.528, 0.9921, 0.2161], ["H", 0.8968, 0.5076, 0.2365], ["H", 0.4071, 0.6979, 0.8957], ["H", 0.6595, 0.3866, 0.8627], ["H", 0.1272, 0.4733, 0.8835], ["H", 0.5406, 0.0182, 0.9192]]}, "structure_after_r2scan": {"lattice_angstrom": [[10.97, 0.0, 0.0], [-5.485, 9.5, 0.0], [0.0, 0.0, 26.209]], "sites_fractional": [["W", 0.0879, 0.6298, 0.0699], ["S", 0.755, 0.2977, 0.0104], ["S", 0.7553, 0.2976, 0.1304], ["W", 0.255, 0.9635, 0.0703], ["S", 0.9211, 0.6301, 0.0101], ["S", 0.9216, 0.6309, 0.1297], ["W", 0.0885, 0.1305, 0.0702], ["S", 0.7553, 0.797, 0.0101], ["S", 0.7551, 0.797, 0.13], ["W", 0.2547, 0.4633, 0.0701], ["S", 0.9219, 0.1305, 0.0102], ["S", 0.9217, 0.1305, 0.1301], ["W", 0.4208, 0.7964, 0.0702], ["S", 0.0879, 0.4631, 0.01], ["S", 0.0887, 0.4636, 0.1298], ["W", 0.4218, 0.2974, 0.0703], ["S", 0.0887, 0.964, 0.0103], ["S", 0.0883, 0.9636, 0.13], ["W", 0.5884, 0.6305, 0.0701], ["S", 0.2551, 0.2968, 0.0103], ["S", 0.255, 0.2973, 0.1302], ["W", 0.7557, 0.9637, 0.07], ["S", 0.4211, 0.6298, 0.0104], ["S", 0.4212, 0.6298, 0.1301], ["W", 0.5886, 0.1314, 0.0704], ["S", 0.2548, 0.797, 0.0102], ["S", 0.2534, 0.7955, 0.1299], ["W", 0.7546, 0.4638, 0.0702], ["S", 0.4218, 0.1307, 0.0104], ["S", 0.4214, 0.1309, 0.1301], ["W", 0.9216, 0.7973, 0.07], ["S", 0.5882, 0.4638, 0.0102], ["S", 0.5883, 0.4641, 0.1302], ["W", 0.9215, 0.297, 0.0702], ["S", 0.588, 0.9642, 0.0109], ["S", 0.5892, 0.9635, 0.1296], ["O", 0.6934, 0.1352, 0.6178], ["Si", 0.212, 0.7315, 0.5973], ["O", 0.6608, 0.125, 0.8998], ["Si", 0.4159, 0.5991, 0.4038], ["Ga", 0.3553, 0.9366, 0.3962], ["O", 0.4108, 0.4453, 0.4109], ["Si", 0.6993, 0.001, 0.5966], ["O", 0.4186, 0.9472, 0.2298], ["O", 0.9057, 0.8456, 0.6517], ["O", 0.5727, 0.0372, 0.8046], ["Si", 0.7097, 0.5762, 0.4959], ["Si", 0.4249, 0.2011, 0.6956], ["O", 0.7381, 0.6077, 0.6955], ["O", 0.018, 0.5548, 0.3328], ["Si", 0.554, 0.0575, 0.7453], ["O", 0.0344, 0.535, 0.4321], ["O", 0.5921, 0.593, 0.5285], ["Si", 0.8828, 0.9206, 0.7037], ["O", 0.5125, 0.6763, 0.7115], ["O", 0.0566, 0.3173, 0.5863], ["O", 0.1718, 0.4799, 0.8531], ["O", 0.0622, 0.3159, 0.7678], ["O", 0.1648, 0.9658, 0.6725], ["O", 0.0021, 0.697, 0.7005], ["O", 0.4527, 0.4986, 0.2694], ["Si", 0.1712, 0.4521, 0.5531], ["O", 0.2963, 0.5951, 0.4388], ["O", 0.37, 0.0902, 0.3668], ["Si", 0.8631, 0.6724, 0.7362], ["O", 0.4512, 0.9327, 0.4495], ["Si", 0.707, 0.1017, 0.8437], ["O", 0.577, 0.7972, 0.9069], ["Si", 0.49, 0.6157, 0.77], ["Si", 0.5806, 0.8358, 0.6904], ["O", 0.7464, 0.7315, 0.8523], ["O", 0.4421, 0.324, 0.5476], ["O", 0.071, 0.934, 0.4553], ["Si", 0.3955, 0.8277, 0.2714], ["O", 0.2342, 0.2445, 0.3296], ["O", 0.5646, 0.7341, 0.4169], ["Si", 0.0201, 0.1528, 0.581], ["O", 0.9322, 0.4012, 0.6956], ["O", 0.8648, 0.0446, 0.6019], ["O", 0.9853, 0.5248, 0.2338], ["O", 0.429, 0.1503, 0.6384], ["O", 0.8361, 0.854, 0.4078], ["O", 0.7018, 0.061, 0.2717], ["O", 0.5015, 0.9137, 0.7135], ["Si", 0.5082, 0.2053, 0.3365], ["Ga", 0.358, 0.0618, 0.5803], ["Si", 0.1746, 0.4675, 0.7912], ["O", 0.3305, 0.4965, 0.7773], ["O", 0.0119, 0.0795, 0.7061], ["Si", 0.7111, 0.5825, 0.8262], ["Si", 0.0544, 0.6428, 0.3857], ["Ga", 0.7665, 0.2881, 0.6571], ["O", 0.2287, 0.1986, 0.4548], ["O", 0.7032, 0.4324, 0.5173], ["O", 0.4349, 0.1011, 0.7382], ["O", 0.7579, 0.9837, 0.8451], ["Si", 0.6436, 0.4722, 0.6601], ["Si", 0.1513, 0.1099, 0.6752], ["O", 0.0787, 0.7627, 0.6027], ["O", 0.4686, 0.9124, 0.3262], ["O", 0.2095, 0.7724, 0.3816], ["Ga", 0.2718, 0.3967, 0.2944], ["Si", 0.9273, 0.7988, 0.4384], ["O", 0.5593, 0.3545, 0.7033], ["O", 0.5406, 0.7498, 0.8078], ["O", 0.2305, 0.0367, 0.534], ["O", 0.4888, 0.7544, 0.2583], ["O", 0.1163, 0.3996, 0.4964], ["O", 0.8384, 0.5901, 0.7891], ["O", 0.0334, 0.1026, 0.5246], ["O", 0.3861, 0.6023, 0.3427], ["O", 0.5985, 0.8556, 0.6293], ["O", 0.1397, 0.1503, 0.6173], ["O", 0.8212, 0.2542, 0.8221], ["Si", 0.4742, 0.4786, 0.5677], ["O", 0.1693, 0.5981, 0.5604], ["Si", 0.6579, 0.8154, 0.853], ["O", 0.541, 0.5031, 0.6243], ["O", 0.2293, 0.684, 0.654], ["O", 0.1077, 0.3522, 0.3977], ["Ga", 0.8881, 0.287, 0.7569], ["Si", 0.5376, 0.4046, 0.4136], ["O", 0.5844, 0.5452, 0.7858], ["Si", 0.0967, 0.5577, 0.2798], ["Si", 0.6969, 0.8251, 0.3788], ["O", 0.6672, 0.5468, 0.4355], ["O", 0.3447, 0.8783, 0.5729], ["Si", 0.5081, 0.6481, 0.296], ["Ga", 0.4949, 0.9615, 0.5139], ["O", 0.4911, 0.2115, 0.2757], ["Si", 0.0374, 0.8167, 0.6531], ["O", 0.7368, 0.4221, 0.629], ["O", 0.6798, 0.4697, 0.8704], ["O", 0.6373, 0.1733, 0.3508], ["O", 0.2898, 0.2214, 0.7044], ["Ga", 0.2059, 0.2601, 0.3954], ["Si", 0.5471, 0.2914, 0.5132], ["Ga", 0.0942, 0.579, 0.7003], ["O", 0.9469, 0.6989, 0.3984], ["O", 0.6586, 0.7313, 0.3259], ["O", 0.5057, 0.2791, 0.4533], ["Si", 0.1431, 0.07, 0.4932], ["O", 0.5195, 0.1412, 0.5347], ["O", 0.7424, 0.9261, 0.7111], ["O", 0.2319, 0.7181, 0.2748], ["O", 0.1446, 0.4419, 0.2741], ["O", 0.6452, 0.9621, 0.5387], ["O", 0.708, 0.1844, 0.7224], ["O", 0.3304, 0.4845, 0.5655], ["O", 0.858, 0.7188, 0.4927], ["Si", 0.6393, 0.0372, 0.3293], ["O", 0.7138, 0.9776, 0.3666], ["Si", 0.1318, 0.4656, 0.4406], ["O", 0.5612, 0.3636, 0.3577], ["O", 0.1492, 0.5874, 0.7645], ["O", 0.8956, 0.8293, 0.75], ["H", 0.7826, 0.1498, 0.2628], ["H", 0.4359, 0.1242, 0.2573], ["H", 0.5148, 0.0009, 0.2179], ["H", 0.9244, 0.564, 0.2365], ["H", 0.4874, 0.7129, 0.9118], ["H", 0.6998, 0.3946, 0.8653], ["H", 0.0804, 0.4364, 0.8687], ["H", 0.6105, 0.0423, 0.9208]]}, "definitions": "The barrier for holes is the channel's valence edge less the insulator's, and that for electrons is the insulator's conduction edge less the channel's. By our own rule, the glass's valence edge passes over one filled level for every 20 anions, which in oxides usually puts it 0.2 to 0.7 eV under the highest, and with nitrogen can put it further. Its conduction edge passes over up to as many empty levels that are spread over fewer than ten atoms.", "run_times": ["r²SCAN and HSE06 on the channel in our DFT code, 2 runs (3 to 12 atoms): 22 to 28 s each on 16 vCPUs (AMD EPYC, Intel Xeon).", "melt, quench and vibrations of the glass with PET-MAD, 6 runs (116 atoms): 928 to 2,333 s each on 4 vCPUs (AMD EPYC, Intel Xeon).", "r²SCAN relaxation of the glass in our DFT code, 6 runs (116 atoms): 116 to 770 s each on 16 vCPUs (AMD EPYC, Intel Xeon).", "levels of the glass in our DFT code, once with HSE06 and twice with dielectric-dependent PBE0, 6 runs (116 atoms): 387 to 1,150 s each on 16 vCPUs (AMD EPYC, Intel Xeon).", "melt and quench of the film with PET-MAD, 16 runs (128 atoms): 1,965 to 2,548 s each on 4 vCPUs (AMD EPYC).", "relaxation of the sheet on the film with PET-MAD and D3, 16 runs (164 atoms): 379 to 715 s each on 4 vCPUs (AMD EPYC).", "r²SCAN+rVV10 relaxation of the stack in our DFT code, 16 runs (164 atoms): 47 to 336 s each on 16 vCPUs (AMD EPYC, Intel Xeon)."]}